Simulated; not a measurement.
{"formula": "ZnGa2Te4", "space_group": "I-4", "property": "point defect", "of": {"defect": "F on Te's site"}, "method": {"name": "HSE06 supercell at one k-point, with the atoms held where r²SCAN+rVV10 left them after a search in PBEsol, and corrected for its size", "program": "VASP 6.6.1, with our DFT code for the band gap and the permittivities, and pydefect 0.10.1 for the correction"}, "notes": ["Charges from +1 to −3 were calculated, in a supercell of 56 atoms whose images lie 11.9 Å apart. There, at one mean-value k-point, away from Γ, VASP relaxed 17 defect structures with PBEsol, and then, with r²SCAN+rVV10, the best at each charge that the defect held. A relaxation stops, often at its first step in the second functional, once it is predicted to gain under 4 meV more in the first or 8 meV in the second, and that gain is counted. One that runs out of steps may have up to 50 meV left. The size correction (after Kumagai and Oba) uses a static permittivity of 11.4 to 11.9 by axis.", "Only the nearest neighbours are listed, so longer bonds may be left out.", "The remaining notes are on the crystal's structure and ground state.", "The gap in r²SCAN+rVV10 is typically 20 to 30% too narrow, by our tests.", "With spin–orbit coupling a gap in r²SCAN+rVV10 is usually too narrow, so it needn't be nearer the real one than the gap without."], "values": {"host_band_gap_eV": 1.8, "stable_charges": [1, -1], "transition_levels": [{"charges": "+1/-1", "above_valence_band_eV": 1.06, "below_conduction_band_eV": 0.74}]}, "structure": {"cell": {"a": 5.971, "c": 11.811}, "sites": [["Zn", "2a", 0, 0, 0], ["Ga", "2b", 0, 0, 0.5], ["Ga", "2c", 0, 0.5, 0.25], ["Te", "8g", 0.2327, 0.2645, 0.6335]], "relaxed_in": "r²SCAN+rVV10", "starting_structure": "a calculated one from the Materials Project"}, "ground_state": {"method": "r²SCAN+rVV10", "program": "our DFT code", "energy_above_hull_meV_per_atom": 0, "magnetic_order": "none"}, "notes_on_the_results": {"notes": ["VASP then ran HSE06 on six of the defect's structures and on the perfect cell, with the atoms held. Those are the states that were stable in r²SCAN or might become so, and the hybrid hasn't tested any other charge. The valence-band top is the perfect cell's highest level, moved by r²SCAN's step from its k-point to the true top, and the gap of 1.8 eV is HSE06's by our DFT code. These values leave out spin–orbit coupling, which narrows the ground state's gap by 0.27 eV.", "As the Fermi level rises through the gap, the defect's charge goes from +1 to −1. (+1/−1) lies 1.06 eV above the valence-band top and 0.74 eV below the conduction-band bottom. It takes more than one electron at once (negative U), and there the charge 0 lies 0.29 eV higher.", "Counting from the valence-band top, the study from r²SCAN+rVV10's energies, in the same gap, has (+1/−1) at 0.90 eV; (−1/−2) at 1.77 eV. Not all of that study's levels are settled.", "At a charge of +1, it has 2 Ga at 2.02 Å, where Te had 2 Ga at 2.63 Å and 1 Zn at 2.65 Å (of which 1 Zn is now 3.91 Å away), and lies 1.2 Å off the site. At a charge of −1, it has 1 Zn at 1.99 Å and 1 Ga at 2.00 Å, where Te had 2 Ga at 2.63 Å and 1 Zn at 2.65 Å (of which 1 Ga is now 3.01 Å away), and lies 1.2 Å off the site, and 2 Ga atoms have moved 0.7 to 0.9 Å towards the defect's site."], "on_the_method": {"known_error": "Twenty donors' levels were 0.13 eV from measured ones on average, but the eight deeper than 0.1 eV were 0.3 off and the worst 1.2."}}, "run_times": {"this_property": ["Our DFT code, r²SCAN single point, 2 runs (7 atoms): 6 s (4×4×4 k-mesh) and 13 s (200 k-points) on 4 vCPUs.", "Our DFT code, r²SCAN single point with band energies, 2 runs (7 atoms, 4×4×4 k-mesh): 8 s (bands at 27 k-points) and 18 s (bands at 62 k-points) on 4 vCPUs.", "Our DFT code, HSE06 single point with band energies (7 atoms, 75 k-points, bands at 4 k-points): 1.8 min on 16 vCPUs (AMD EPYC).", "Our DFT code, r²SCAN single point with band energies (7 atoms, 5×5×5 k-mesh, bands at 4 k-points): 9 s on 4 vCPUs (AMD EPYC).", "Our DFT code, r²SCAN DFPT Γ-point phonons, permittivity and Born charges with their ground state (7 atoms, 75 k-points, 7×7×7 k-mesh for the density and further k-points of its own for the field's response): 65 s on 16 vCPUs (AMD EPYC).", "pydefect, finite-size charge corrections, 25 runs: 2 to 3 s each on 4 vCPUs, summing to 52 s.", "Its runs, timed or not, include those on the perfect crystal, and the semilocal search for the defect's structures."]}}